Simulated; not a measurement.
{"formula": "NbV3Ga2", "space_group": "C2/m", "property": "relaxed structure and formation energy", "method": {"name": "r²SCAN", "program": "dft", "known_error": "On alloys and other crystals with few anions or none in our tests, it missed measured formation enthalpies by 0.05 eV per atom and volumes by 1.5% on average. Its competing phases and elements may have used any of our builds. Put on one zero, their energies agreed within 0.13 meV per atom in nine of ten, but about one magnetic run in fifty ended in another state."}, "notes": ["A learned potential took the relaxation's first steps, and DFT finished it. No distortion of lower symmetry was looked for, except any that an order of spins or orbitals brings, so the crystal may be unstable against one.", "The hull is built from a list of measured and predicted phases of these elements, in the same method. Most of those were relaxed by a learned potential and then loosely by DFT, which in a few left the potential's cell as it was.", "In our tests the cohesive energies of 22 transition metals missed by 0.4 eV per atom on average, and a compound carries its elements' errors in proportion.", "The states at the Fermi level are averaged over about 0.1 eV.", "A label such as V1 counts that element's sites, in the structure's order.", "The formation energy is relative to bcc Nb, bcc V and α-Ga.", "Our list of phases has no other structure of this formula, so none was compared."], "values": {"formation_energy_eV_per_atom": -0.208, "energy_above_hull_meV_per_atom": 121, "cohesive_energy_eV_per_atom": 4.56, "band_gap_eV": 0.0, "states_at_fermi_level_per_eV_per_atom": 0.55, "unenhanced_sommerfeld_coefficient_mJ_per_K2_per_mol_of_atoms": 1.31, "density_g_per_cm3": 7.31, "volume_Å3_per_atom": 14.59, "magnetic_order": "none", "dimensions_of_bonding": 3, "is_polar": false, "nearest_neighbours_Å": {"V–V": 2.52, "V–Ga": 2.57, "Nb–V": 2.63}, "neighbours": {"Nb": "6 V (2 at 2.63 to 2.65 and 4 at 3.07 to 3.29 Å), 7 Ga (5 at 2.69 to 2.79 and 2 at 3.14 Å) and 1 Nb at 2.69 Å", "V1": "8 V at 2.57 to 3.15 Å, 5 Ga (1 at 2.58, 3 at 2.88 and 1 at 3.00 Å) and 1 Nb at 2.63 Å", "V2": "7 V at 2.52 to 3.27 Å, 5 Ga (1 at 2.59, 2 at 2.61 and 2 at 2.82 Å) and 2 Nb at 2.65 and 3.29 Å", "V3": "7 V (4 at 2.52 to 2.62 and 3 at 2.94 to 3.15 Å), 4 Ga (2 at 2.57, 1 at 2.61 and 1 at 3.09 Å) and 3 Nb (2 at 3.07 and 1 at 3.17 Å)", "Ga1": "7 V at 2.57 to 3.09 Å, 1 Ga at 2.62 Å and 3 Nb (1 at 2.69 and 2 at 2.76 Å)", "Ga2": "7 V at 2.59 to 3.00 Å, 2 Ga at 2.62 and 3.14 Å and 4 Nb (2 at 2.79 and 2 at 3.14 Å)"}, "lowest_mixture_of_other_formulas": [{"formula": "V3Ga", "space_group": "Fm-3m", "share_of_atoms": 0.556, "formation_energy_eV_per_atom": -0.278, "structure_is_from": "our own calculations"}, {"formula": "Nb3Ga2", "space_group": "P4/mbm", "share_of_atoms": 0.278, "formation_energy_eV_per_atom": -0.449, "structure_is_from": "the Materials Project"}, {"formula": "VGa", "space_group": "P4/mmm", "share_of_atoms": 0.167, "formation_energy_eV_per_atom": -0.301, "structure_is_by_analogy": true}], "energy_above_that_mixture_meV_per_atom": 121}, "structure": {"cell": {"a": 12.643, "b": 4.254, "c": 8.759, "beta": 132}, "sites": [["Nb", "4i", 0.0885, 0, 0.4644], ["V", "4i", 0.079, 0, 0.9383], ["V", "4i", 0.2618, 0, 0.8702], ["V", "4i", 0.426, 0, 0.8018], ["Ga", "4i", 0.2266, 0, 0.329], ["Ga", "4i", 0.3981, 0, 0.2594]], "relaxed_in": "r²SCAN", "before_relaxation": {"source": "a calculated one from the Alexandria database", "space_group": "C2/m", "cell": {"a": 12.777, "b": 4.276, "c": 8.804, "beta": 132.17}, "sites": [["Nb", "4i", 0.0878, 0, 0.464], ["V", "4i", 0.0795, 0, 0.9387], ["V", "4i", 0.2617, 0, 0.8704], ["V", "4i", 0.4268, 0, 0.803], ["Ga", "4i", 0.2277, 0, 0.3324], ["Ga", "4i", 0.3991, 0, 0.261]]}}, "notes_on_the_results": {"notes": ["No lower state came from starting with parallel or opposed spins."]}, "run_times": {"relaxation_and_ground_state": ["The learned potential PET-OMat, first guess at the structure, which DFT may not use (12 atoms): 15 s on 4 vCPUs (AMD EPYC).", "r²SCAN single point (12 atoms, 72 k-points, spin-polarised): 55 s on 4 vCPUs (Intel Xeon).", "r²SCAN single point, 18 runs: from 4 s (12 atoms, 300 k-points, light settings) to 45 s (24 atoms, 160 k-points, spin-polarised, light settings) on 16 vCPUs, summing to 6.0 min.", "r²SCAN relaxation (12 atoms, 225 k-points, 6 steps): 18 s on 16 vCPUs (Intel Xeon).", "r²SCAN single point with band energies (12 atoms, 288 k-points, bands at 368 k-points): 20 s on 16 vCPUs (AMD EPYC).", "Together these used 1.9 vCPU-hours."]}}